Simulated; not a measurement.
{"formula": "C28H26Mn2N4O10", "space_group": "P-1", "property": "effective masses", "method": {"name": "r²SCAN+rVV10 without spin–orbit coupling or phonons, as the bare bands' conductivity masses, averaged over each edge's carriers at 300 K", "program": "The DFT code and BoltzTraP2 26.3.1", "known_error": "We have no test on magnets or on bands as narrow as its electrons' and holes', whose masses depend strongly on the functional, and whose real carriers often hop as small polarons."}, "notes": ["A carrier's mass is the harmonic mean over directions.", "The distance to the next band is the least at one k-point, among the states within 0.1 eV of the edge.", "A density-of-states mass is that of one band with both spins which would hold as many carriers.", "The moments are held in their order, which a real crystal may have lost at 300 K. Another order, even of nearly the same energy, can halve or double a heavy mass.", "Values are capped at 50 mₑ. A heavier mass is only rough, and the interpolation's noise can make it far too light.", "Coordinates of k are in the reciprocal axes of the conventional cell.", "The remaining notes are on the crystal's structure and ground state.", "Without a U, the gap in r²SCAN+rVV10 of a compound with moments on an open d shell can be several times too narrow.", "r²SCAN+rVV10 can choose the wrong magnetic order, or give one to a crystal that really has none."], "caution": "Some of these results are doubtful; see the notes after them.", "structure": {"cell": {"a": 7.525, "b": 9.782, "c": 10.409, "alpha": 77.48, "beta": 67.97, "gamma": 67.88}, "sites": [["N", "2i", 0.1022, 0.0763, 0.1817], ["N", "2i", 0.3926, 0.8396, 0.0638], ["H", "2i", 0.0795, 0.8169, 0.6404], ["H", "2i", 0.167, 0.5847, 0.025], ["H", "2i", 0.1004, 0.206, 0.8543], ["H", "2i", 0.1364, 0.4902, 0.6725], ["H", "2i", 0.1565, 0.3711, 0.4172], ["H", "2i", 0.1613, 0.0825, 0.4812], ["H", "2i", 0.265, 0.5933, 0.7641], ["H", "2i", 0.3081, 0.5081, 0.5052], ["H", "2i", 0.2925, 0.4149, 0.1644], ["H", "2i", 0.314, 0.0221, 0.7653], ["H", "2i", 0.38, 0.9517, 0.4539], ["H", "2i", 0.4337, 0.2091, 0.3266], ["H", "2i", 0.4127, 0.369, 0.9109], ["Mn", "2i", 0.2645, 0.8682, 0.2862], ["C", "2i", 0.0484, 0.6706, 0.3841], ["C", "2i", 0.0431, 0.8079, 0.7525], ["C", "2i", 0.091, 0.6779, 0.9655], ["C", "2i", 0.0743, 0.4236, 0.5145], ["C", "2i", 0.0603, 0.2031, 0.9657], ["C", "2i", 0.1445, 0.683, 0.822], ["C", "2i", 0.1542, 0.0809, 0.0425], ["C", "2i", 0.2216, 0.4371, 0.5754], ["C", "2i", 0.313, 0.9484, 0.9772], ["C", "2i", 0.3732, 0.2896, 0.6047], ["C", "2i", 0.3756, 0.934, 0.8355], ["C", "2i", 0.4017, 0.3102, 0.1265], ["C", "2i", 0.4809, 0.197, 0.2165], ["C", "2i", 0.4686, 0.2863, 0.987], ["O", "2i", 0.0502, 0.7815, 0.431], ["O", "2i", 0.1468, 0.6372, 0.2632], ["O", "2i", 0.2472, 0.9892, 0.4387], ["O", "2i", 0.389, 0.1772, 0.5564], ["O", "2i", 0.4755, 0.2912, 0.6776]], "relaxed_in": "r²SCAN+rVV10", "starting_structure": "a measured one from the Crystallography Open Database"}, "values": {"electron_mass_mₑ": 4.2, "electron_masses_by_direction_mₑ": {"at 6° from [1−10]": 2.0, "at 10° from [110]": 4.5, "normal to the ab plane": "over 50"}, "electron_density_of_states_mass_mₑ": 3.1, "effective_density_of_conduction_states_at_300_K_per_cm3": 1.4e+20, "conduction_bottom_at": "zone-boundary point k = (0, 0.5, 0)", "distance_to_the_next_conduction_band_of_its_spin_eV": 0.16, "distance_to_the_conduction_bottom_of_the_other_spin_eV": 0.13, "hole_mass_mₑ": 37, "hole_masses_by_direction_mₑ": {"at 19° from [1−11]": 17, "at 15° from [011]": "over 50", "at 23° from [11−1]": "over 50"}, "hole_density_of_states_mass_mₑ": 8.5, "effective_density_of_valence_states_at_300_K_per_cm3": 6.2e+20, "valence_top_at": "zone-boundary point k = (0, 0.5, 0)", "distance_to_the_next_valence_band_of_its_spin_eV": 0.0, "distance_to_the_valence_top_of_the_other_spin_eV": 1.88}, "ground_state": {"method": "r²SCAN+rVV10", "program": "dft", "energy_above_hull_meV_per_atom": 168, "magnetic_order": "ferromagnetic", "kind_of_order_is_decided_in_this_method": false}, "notes_on_the_results": {"notes": ["Electrons, whose edge lies at the zone-boundary point k = (0, 0.5, 0): 2.03 mₑ at 6° from [1−10], 4.53 at 10° from [110] and 210 normal to the ab plane, with a harmonic mean of 4.17. Their density-of-states mass, that of one band with both spins which would hold as many carriers as all their valleys do, is 3.08 mₑ. At the edge's own wavevector, the next band of its spin lies 0.23 eV higher. Among the states within 0.1 eV of the edge, that vertical distance falls to about 0.16 eV. The other spin's edge lies about 0.13 eV higher.", "Holes, whose edge lies at the zone-boundary point k = (0, 0.5, 0): 16.8 mₑ at 19° from [1−11], 64 at 15° from [011] and 160 at 23° from [11−1], with a harmonic mean of 36.9. Their density-of-states mass, that of one band with both spins which would hold as many carriers as all their valleys do, is 8.51 mₑ. At the edge's own wavevector, the next band of its spin lies 0.09 eV lower. Among the states within 0.1 eV of the edge, that vertical distance falls to zero. The other spin's edge lies about 1.88 eV lower.", "The gap of these bands, 1.14 eV, is well under HSE06's, 2.68, so their edges may be other states than the real ones, or have other shapes.", "A check of the slopes at some points suggests that the interpolation makes the holes about 8% too heavy.", "The remaining notes are on the crystal's structure and ground state.", "The magnetic order is undecided, since the lowest states are too close to rank with confidence."]}, "run_times": {"this_property": ["r²SCAN+rVV10 single point with band energies, 4 runs (70 atoms, 80 k-points, spin-polarised): from 1.7 min (bands at 50 k-points) to 3.9 min (bands at 320 k-points) on 16 vCPUs (AMD EPYC), summing to 12 min.", "BoltzTraP2, band interpolation and Boltzmann transport (70 atoms, 6 bands, 314 irreducible k-points): 4 s on 4 vCPUs (AMD EPYC).", "Together these used 3.3 vCPU-hours."]}}